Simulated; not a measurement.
{"formula": "Sb2Te5", "space_group": "C2/m", "property": "relaxed structure and formation energy", "method": {"name": "r²SCAN+rVV10", "program": "dft", "known_error": "On crystals of molecules or chains in our tests, it missed measured formation enthalpies by 0.07 eV per atom and volumes by 3% on average. Its competing phases and elements may have used any of our builds. Put on one zero, their energies agreed within 0.13 meV per atom in nine of ten, but about one magnetic run in fifty ended in another state."}, "notes": ["The values with spin–orbit coupling rest on a further run, with no atom moved. All the others leave it out.", "The hull is built from a list of measured and predicted phases of these elements, in the same method. Most of those were relaxed by a learned potential and then loosely by DFT, which in a few left the potential's cell as it was.", "A label such as Te1 counts that element's sites, in the structure's order.", "The formation energy is relative to rhombohedral Sb and trigonal Te.", "Our list of phases has no other structure of this formula, so none was compared.", "Without spin–orbit coupling, a narrow gap in r²SCAN+rVV10 of a compound of Sb, Te, Hg or Tl can be too wide as well as too narrow.", "With spin–orbit coupling a gap in r²SCAN+rVV10 is usually too narrow, so it needn't be nearer the real one than the gap without."], "caution": "Some of these results are doubtful; see the notes after them.", "structure": {"cell": {"a": 15.301, "b": 4.145, "c": 9.238, "beta": 110.61}, "sites": [["Sb", "4i", 0.3756, 0, 0.6731], ["Te", "2a", 0, 0, 0], ["Te", "4i", 0.1339, 0, 0.5429], ["Te", "4i", 0.4239, 0, 0.1633]], "relaxed_in": "r²SCAN+rVV10", "before_relaxation": {"source": "a calculated one from the Open Quantum Materials Database", "space_group": "C2/m", "cell": {"a": 15.737, "b": 4.189, "c": 9.263, "beta": 111.82}, "sites": [["Sb", "4i", 0.3755, 0, 0.6688], ["Te", "2a", 0, 0, 0], ["Te", "4i", 0.1366, 0, 0.5515], ["Te", "4i", 0.426, 0, 0.1628]]}}, "values": {"formation_energy_eV_per_atom": 0.018, "energy_above_hull_meV_per_atom": 109, "cohesive_energy_eV_per_atom": 2.57, "band_gap_eV": 0.41, "gap_is_direct": false, "least_direct_gap_eV": 0.51, "density_g_per_cm3": 5.34, "volume_Å3_per_atom": 39.17, "magnetic_order": "none", "formation_energy_with_spin_orbit_eV_per_atom": 0.023, "band_gap_with_spin_orbit_eV": 0.29, "least_direct_gap_with_spin_orbit_eV": 0.4, "dimensions_of_bonding": 1, "is_polar": false, "nearest_neighbours_Å": {"Sb–Te": 2.84, "Te–Te": 3.03}, "neighbours": {"Sb": "6 Te (3 at 2.84 to 2.90 and 3 at 3.46 to 3.60 Å) [1 more Te at 4.32 Å]", "Te1": "4 Te at 3.03 Å and 4 Sb at 3.60 Å", "Te2": "3 Sb (2 at 2.84 and 1 at 3.46 Å, the nearest two 94° apart)", "Te3": "1 Sb at 2.90 Å and 2 Te at 3.03 Å"}, "lowest_mixture_of_other_formulas": [{"formula": "Sb2Te3", "space_group": "R-3m", "share_of_atoms": 0.714, "formation_energy_eV_per_atom": -0.128, "structure_is_from": "the Materials Project"}, {"formula": "Te", "share_of_atoms": 0.286}], "energy_above_that_mixture_meV_per_atom": 109}, "notes_on_the_results": {"notes": ["DFT reaches this structure both by itself and after a learned potential has taken the relaxation's first steps. No distortion of lower symmetry was looked for, except any that an order of spins or orbitals brings, so the crystal may be unstable against one.", "With a gap as narrow as this crystal's, r²SCAN+rVV10 can put the wrong valley lowest, as it does in Ge.", "Through its 6 Te, Sb shares edges with 5 Sb, and corners with 2 Sb (Sb–Te–Sb 180°).", "The strongest bonds, judged by their lengths, form chains, and the shortest contact between those is Sb–Te at 3.46 Å.", "No moments survive from a start with parallel spins.", "The band gap is indirect, from a point near k = (0.2, 0.01, −0.39) to a point near k = (0.33, 0, 0.33). At their nearest, the two edges' k-points lie 0.19 Å⁻¹ apart. The least direct gap lies at a point near k = (0.14, 0, 0.38). Here k is in the reciprocal axes of the conventional cell.", "Spin–orbit coupling changes the gap by at most a third, and on average narrows the direct gaps by under a third of the least one, so the bands are taken not to be inverted by it."]}, "run_times": {"relaxation_and_ground_state": ["The learned potential PET-MAD, first guess at the structure, which DFT may not use (7 atoms): 13 s on 4 vCPUs (AMD EPYC).", "r²SCAN+rVV10 single point, 3 runs (7 atoms): from 7 s (60 k-points) to 17 s (36 k-points, spin-polarised) on 4 vCPUs (AMD EPYC), summing to 34 s.", "r²SCAN+rVV10 relaxation, 3 runs (7 atoms): from 14 s (80 k-points, 8 steps) to 20 s (144 k-points, 8 steps) on 16 vCPUs (AMD EPYC), summing to 50 s.", "r²SCAN+rVV10 relaxation, 2 runs (7 atoms, 36 k-points): 17 s (8 steps) and 23 s (7 steps) on 4 vCPUs (AMD EPYC).", "r²SCAN+rVV10 single point with band energies, 3 runs (7 atoms, 96 k-points): from 8 s (bands at 46 k-points) to 12 s (bands at 159 k-points) on 16 vCPUs (AMD EPYC), summing to 31 s.", "r²SCAN+rVV10 single point with band energies, 2 runs (7 atoms, 96 k-points): 11 s (bands at 10 k-points) and 12 s (bands at 30 k-points) on 4 vCPUs (AMD EPYC).", "r²SCAN+rVV10+SOC single point with band energies, 2 runs (7 atoms, 60 k-points): 13 s (bands at 15 k-points) and 13 s (with a search for the band edges over many further k-points) on 16 vCPUs (AMD EPYC).", "Together these used 36 vCPU-minutes."]}}